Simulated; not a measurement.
{"formula": "NbCoRhIr", "space_group": "Pmmm", "property": "electric field gradients and quadrupole couplings", "method": {"name": "r²SCAN", "program": "dft", "known_error": "These runs use the DFT code's usual PAW data, as the ground state did."}, "notes": ["The gradients are for atoms at rest. Vzz is the tensor's principal value of largest size. A coupling is the size of eQVzz/h, for the isotope's tabulated quadrupole moment Q (Stone, IAEA, INDC(NDS)-0833, 2021).", "Spin–orbit coupling is left out, which can move the gradients at and beside Ir. In our tests it moved some heavy elements' by next to nothing, and Bi's in Bi₂Se₃ by over half.", "The gradients are those of the magnetic state, whose order, uneven filling of the orbitals or slight distortion can give a site a gradient or an asymmetry that the structure's symmetry forbids. Where it makes a site's atoms differ, the largest is given. An NQR line leaves out the hyperfine field of that order, which would split it.", "The remaining notes are on the crystal's structure and ground state.", "r²SCAN puts the magnetic metals Cr, Fe and Co too low in energy beside many of their compounds, so one that has been made can seem unstable, most of all where that element is among its competing phases.", "r²SCAN can give a metal moments that are too large, or that the real one lacks, and can choose the wrong order."], "caution": "Some of these results are doubtful; see the notes after them.", "values": {"sites": {"Nb": {"Vzz_1e21_V_per_m2": 2.49, "asymmetry": 0.36, "isotope": "93Nb", "quadrupole_coupling_size_MHz": 19.3, "highest_NQR_line_MHz": 3.18}, "Co": {"Vzz_1e21_V_per_m2": -3.82, "asymmetry": 0.66, "isotope": "59Co", "quadrupole_coupling_size_MHz": 38.8, "highest_NQR_line_MHz": 7.95}, "Rh": {"Vzz_1e21_V_per_m2": 6.4, "asymmetry": 0.53}, "Ir": {"Vzz_1e21_V_per_m2": 11.5, "asymmetry": 0.33, "Vzz_axis": "along a", "isotope": "191Ir", "quadrupole_coupling_size_MHz": 227, "highest_NQR_line_MHz": 116}}}, "structure": {"cell": {"a": 3.721, "b": 3.905, "c": 3.855}, "sites": [["Nb", "1a", 0, 0, 0], ["Co", "1g", 0, 0.5, 0.5], ["Rh", "1d", 0.5, 0, 0.5], ["Ir", "1f", 0.5, 0.5, 0]], "relaxed_in": "r²SCAN", "starting_structure": "a calculated one from the Alexandria database"}, "ground_state": {"method": "r²SCAN", "program": "dft", "energy_above_hull_meV_per_atom": 22, "magnetic_order": "antiferromagnetic"}, "notes_on_the_results": {"notes": ["By Löwdin's projections in the DFT code, Ir's d orbitals hold 7.96 electrons, and dxy + dx²−y² − (dxz + dyz)/2 − dz² is +0.02, with z along the axis of Vzz. These counts move charge from anions to cations, so they compare only between sites with like neighbours, and to about 0.03 electron. A positive imbalance makes Vzz more positive, but uneven p orbitals, which aren't counted, often outweigh it.", "The gradient at Ir is less sure than the known error says.", "At Nb, Co and Rh, a coarser mesh of k-points may change the gradient by up to a quarter, or by 0.04 × 10²¹ V/m² where it is small."]}, "run_times": {"this_property": ["r²SCAN single point with electric field gradients (8 atoms, 3,564 k-points, spin-polarised): 2.7 min on 16 vCPUs (Intel Xeon).", "r²SCAN single point with electric field gradients on a coarser k-mesh as a check (8 atoms, 1,728 k-points, spin-polarised): 3.3 min on 16 vCPUs (Intel Xeon).", "r²SCAN single point (8 atoms, 800 k-points, spin-polarised): 56 s on 16 vCPUs (AMD EPYC).", "Together these used 1.9 vCPU-hours."]}}